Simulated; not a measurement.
{"material": "ZrIr₂ on CdS(000-1)", "family": "metallic compounds on III–V and II–VI semiconductors", "design": {"semiconductor": "CdS", "face": "(000-1)", "contact": "ZrIr2"}, "name": "ZrIr₂ on CdS(000-1)", "semiconductor": "CdS", "semiconductor_face": "(000-1)", "contact": "ZrIr2", "contact_structure": "relaxed from COD 1522490", "contact_space_group": "Fd-3m", "spin": "none, so any magnetic order is left out", "terminating_element": null, "segregated_element": null, "method": "Periodic cells of alternating semiconductor and contact, each with two interfaces and its own orientation of the contact, which takes the strain. The learned potential PET-MAD chose each cell's endings and arrangement. Our DFT code then relaxed all but the semiconductor's middle in r²SCAN (PAW, 480 eV). A barrier joins r²SCAN's Fermi level to the bulk's HSE06 band edges through the electrostatic potential in that middle, with spin–orbit coupling in the valence edge. It is the named face's, and the interface energy is the mean of that face's and the opposite one's. The interface energy is against the bulk semiconductor and the strained contact, whose strain energy is the learned potential's, at the chemical potentials given, which are in the middle of any range that is left free, and against the pure element for any added atoms. That with no reservoir has each cell at the potentials that favour it least, of those that the two crystals allow. A relaxation has settled once its forces are under 0.12 eV/Å and the next step promises under 0.03 eV, or once they are under 0.35 eV/Å and two steps have gained under 0.03 eV.", "check_against_measurements": {"summary": "This method failed its comparison with measurements on such contacts. Against 47 published barriers of cleanly laid contacts on III–V crystals, nearly all pure metals and two on an antimony-covered face, it was 0.30 eV off (root mean square), and 0.19 eV too low on average. The difference between two contacts on one crystal was 0.22 eV off, which is worse than the 0.17 eV of predicting none, though the difference between two semiconductors under one metal did beat that. These compounds, the ordered alloys and interface energies are unchecked. So these values are this method's, and aren't known to be a real contact's.", "properties": {}}, "notes": ["on this polar face the barrier is rough, as the potential's slope in the semiconductor's middle is followed in a straight line to the face", "every interface is clean and at 0 K; the search lets the outer 3 to 4 Å of each crystal mix, which for a reactive metal can take up most or all of the contact, as that may be only 11 Å thick", "the search is short and can miss the lowest arrangement, and the barriers have no image lowering or band bending", "the k-mesh is shifted to leave out the zone's centre, so states at a band's very edge aren't sampled; a negative barrier means that the Fermi level lies in the band, and its size is rough", "VASP supplied the band edges' small steps from the k-mesh to the true extrema, and the spin–orbit shift", "the search could add or remove outer atoms, so the element that meets the contact needn't be the one that usually ends this face", "the comparison with measurements above has no II–VI crystal; in a separate one, electron barriers on ZnS, ZnTe and CdTe were nearly 0.4 eV too low"], "caution": "Some of these results are doubtful; see the notes after them.", "electron_barrier_eV": -0.07, "hole_barrier_eV": 2.23, "hse06_band_gap_eV": 2.16, "interface_energy_J_per_m2": -0.05, "interface_energy_with_no_reservoir_J_per_m2": 1.14, "values_are": "means over the cells", "cells_without_a_result": 0, "barrier_standard_error_eV": 0.14, "barrier_standard_error_is": "from the 0.14 eV by which such a contact's cells usually scatter", "chemical_potentials_against_the_elements_eV": {"Cd": -0.81, "S": -0.81, "Zr": -1.12, "Ir": -0.56}, "cells": [{"contact_face": "(111)", "contact_strains_percent": [5.7, 5.7], "area_angstrom2": 105.4, "formula": "Cd49Ir52S60Zr32", "electron_barrier_eV": -0.07, "hole_barrier_eV": 2.23, "interface_energy_J_per_m2": -0.05, "rough_electron_barrier_at_the_opposite_face_eV": 0.17, "k_mesh": [4, 4, 1], "largest_force_eV_per_angstrom": 0.072, "relaxation_settled": true, "thickest_mixed_layer_angstrom": 0.3, "contact_atoms": 84, "contact_atoms_over_3.6_angstrom_from_the_semiconductors": 55, "structure_from_the_learned_potential": {"lattice_angstrom": [[8.341, 7.223, 0.0], [-10.426, 3.612, 0.0], [-3.798, -0.5, 39.708]], "species": ["Ir", "Ir", "Ir", "Ir", "Ir", "Ir", "Ir", "Ir", "Ir", "Ir", "Ir", "Ir", "Zr", "Zr", "Zr", "Zr", "Ir", "Ir", "Ir", "Ir", "Zr", "Zr", "Zr", "Zr", "S", "S", "S", "S", "S", "S", "S", "S", "S", "Cd", "Cd", "Cd", "Cd", "Cd", "Cd", "Cd", "S", "S", "S", "S", "S", "S", "S", "Cd", "Cd", "Cd", "Cd", "Cd", "Cd", "Cd", "S", "S", "S", "S", "S", "S", "S", "Cd", "Cd", "Cd", "Cd", "Cd", "Cd", "Cd", "S", "S", "S", "S", "S", "S", "S", "Cd", "Cd", "Cd", "Cd", "Cd", "Cd", "Cd", "S", "S", "S", "S", "S", "S", "S", "Cd", "Cd", "Cd", "Cd", "Cd", "Cd", "Cd", "S", "S", "S", "S", "S", "S", "S", "Cd", "Cd", "Cd", "Cd", "Cd", "Cd", "Cd", "S", "S", "S", "S", "S", "S", "S", "Cd", "Cd", "Cd", "Cd", "S", "Cd", "S", "Cd", "Cd", "S", "S", "S", "S", "S", "S", "Zr", "Ir", "Zr", "Zr", "Ir", "S", "Zr", "Ir", "Ir", "Zr", "Zr", "Zr", "Zr", "Ir", "Ir", "Ir", "Ir", "Ir", "Ir", "Ir", "Ir", "Ir", "Ir", "Ir", "Ir", "Zr", "Zr", "Zr", "Zr", "Ir", "Ir", "Ir", "Ir", "Zr", "Zr", "Zr", "Zr", "Ir", "Ir", "Ir", "Ir", "Ir", "Ir", "Ir", "Ir", "Ir", "Ir", "Ir", "Ir", "Zr", "Zr", "Zr", "Zr", "Ir", "Ir", "Ir", "Ir", "Zr", "Zr", "Zr", "Zr"], "cartesian_positions_angstrom": [[5.85, 5.875, -15.134], [2.394, 9.108, -15.176], [-1.69, 5.422, -15.151], [-0.525, 0.638, -15.087], [1.928, 2.039, -15.033], [3.705, 4.21, -14.944], [0.222, 7.33, -14.955], [-4.026, 3.935, -14.804], [0.979, 4.604, -14.863], [-0.191, 9.989, -14.817], [-3.275, 1.174, -14.722], [-4.123, 6.767, -14.588], [-1.476, 2.858, -13.492], [2.81, 6.488, -13.494], [-6.165, 5.2, -13.453], [-1.994, 8.274, -13.079], [6.63, 7.092, -12.894], [1.132, 8.585, -12.835], [-2.835, 5.32, -12.75], [2.323, 3.586, -12.746], [-9.312, 4.307, -12.696], [-4.614, 2.208, -12.624], [-0.106, 5.581, -12.551], [5.201, 4.544, -12.476], [4.653, 7.108, -11.628], [-6.848, 3.371, -11.653], [0.298, 2.901, -11.619], [-2.856, 3.448, -11.297], [-3.32, 7.04, -11.225], [2.066, 5.446, -11.248], [-0.264, 7.703, -11.223], [-6.453, 6.38, -11.184], [-2.331, 10.141, -11.166], [4.206, 7.184, -9.009], [-6.326, 3.638, -9.043], [-4.122, 7.171, -8.753], [-2.111, 3.608, -8.821], [2.141, 3.677, -8.963], [0.054, 7.241, -8.696], [8.335, 7.23, -8.681], [2.18, 8.456, -8.131], [-8.344, 4.875, -8.108], [-0.005, 4.796, -8.099], [4.23, 4.832, -8.075], [-2.114, 1.201, -8.06], [-4.252, 4.761, -8.063], [-2.058, 8.415, -7.975], [-8.341, 4.816, -5.5], [4.17, 4.816, -5.5], [-4.17, 4.816, -5.5], [-2.085, 8.427, -5.5], [-2.085, 1.204, -5.5], [0.0, 4.816, -5.5], [2.085, 8.427, -5.5], [-6.256, 3.612, -4.666], [-4.17, 7.223, -4.666], [-2.085, 3.612, -4.666], [0.0, 7.223, -4.666], [0.0, 0.0, -4.666], [2.085, 3.612, -4.666], [4.17, 7.223, -4.666], [-6.256, 3.612, -2.112], [-4.17, 7.223, -2.112], [-2.085, 3.612, -2.112], [0.0, 7.223, -2.112], [0.0, 0.0, -2.112], [2.085, 3.612, -2.112], [4.17, 7.223, -2.112], [-8.341, 4.816, -1.277], [4.17, 4.816, -1.277], [-4.17, 4.816, -1.277], [-2.085, 8.427, -1.277], [-2.085, 1.204, -1.277], [0.0, 4.816, -1.277], [2.085, 8.427, -1.277], [-8.341, 4.816, 1.277], [4.17, 4.816, 1.277], [-4.17, 4.816, 1.277], [-2.085, 8.427, 1.277], [-2.085, 1.204, 1.277], [0.0, 4.816, 1.277], [2.085, 8.427, 1.277], [-6.256, 3.612, 2.112], [-4.17, 7.223, 2.112], [-2.085, 3.612, 2.112], [0.0, 7.223, 2.112], [0.0, 0.0, 2.112], [2.085, 3.612, 2.112], [4.17, 7.223, 2.112], [-6.256, 3.612, 4.666], [-4.17, 7.223, 4.666], [-2.085, 3.612, 4.666], [0.0, 7.223, 4.666], [0.0, 0.0, 4.666], [2.085, 3.612, 4.666], [4.17, 7.223, 4.666], [-8.341, 4.816, 5.5], [4.17, 4.816, 5.5], [-4.17, 4.816, 5.5], [-2.085, 8.427, 5.5], [-2.085, 1.204, 5.5], [0.0, 4.816, 5.5], [2.085, 8.427, 5.5], [-2.008, 8.388, 7.983], [-8.345, 4.794, 7.991], [-4.155, 4.68, 8.031], [2.294, 8.407, 8.039], [-0.241, 4.818, 8.033], [-2.174, 1.188, 8.065], [4.156, 4.817, 8.085], [1.938, 3.653, 8.56], [-4.091, 7.156, 8.662], [-2.122, 10.786, 8.785], [0.126, 7.307, 8.787], [-6.296, 3.604, 8.998], [-2.136, 3.519, 9.134], [4.195, 7.128, 9.234], [1.552, 3.107, 11.002], [0.13, 0.773, 11.113], [-3.732, 6.761, 11.071], [0.006, 8.001, 11.152], [4.017, 3.495, 11.318], [-6.412, 4.155, 11.453], [-1.452, 6.047, 11.845], [-1.266, 3.448, 11.715], [3.958, 6.321, 11.733], [-1.339, 9.687, 12.801], [1.374, 4.798, 13.075], [-3.825, 4.15, 13.043], [-2.49, 1.01, 13.157], [-4.241, 8.023, 13.273], [1.442, 8.124, 13.322], [3.848, 3.757, 13.88], [-5.999, 4.491, 14.031], [-0.496, 6.383, 14.253], [-0.168, 0.912, 14.261], [2.763, 6.401, 14.239], [-8.155, 5.238, 14.275], [-4.678, 2.068, 14.35], [-1.895, 3.049, 14.426], [-2.415, 8.395, 14.552], [5.427, 6.422, 15.055], [0.155, 9.628, 15.051], [-3.619, 5.75, 15.062], [1.035, 3.759, 15.355], [-1.344, 4.84, 16.38], [3.564, 4.966, 16.385], [-2.409, 10.21, 16.485], [-5.966, 6.008, 16.472], [3.407, 7.748, 16.548], [-8.504, 4.785, 16.611], [-6.053, 3.338, 16.567], [-4.077, 8.026, 16.75], [1.145, 6.167, 16.638], [-1.266, 7.622, 16.762], [-3.302, 2.982, 16.717], [-0.715, 2.13, 16.755], [1.461, 3.698, 18.371], [-3.748, 5.548, 18.181], [5.73, 7.522, 18.141], [0.471, 9.131, 18.221], [-4.919, 2.146, 18.604], [0.512, 0.516, 18.646], [-0.478, 5.821, 18.654], [4.442, 3.924, 18.62], [-1.702, 3.261, 19.167], [-6.931, 4.891, 19.051], [2.605, 6.702, 19.096], [-2.694, 8.64, 19.11], [-4.208, 4.112, 20.405], [1.057, 2.21, 20.616], [0.108, 7.617, 20.59], [5.216, 5.9, 20.359], [-6.44, 2.568, 20.67], [-1.223, 0.747, 20.643], [-2.244, 6.161, 20.607], [2.967, 4.336, 20.748], [-3.857, 1.36, 20.842], [-9.18, 2.982, 20.846], [0.272, 4.855, 20.942], [-4.94, 6.78, 20.926], [-1.549, 3.14, 22.312], [-6.936, 4.936, 22.263], [2.511, 6.8, 22.205], [-2.914, 8.408, 22.223], [0.617, 9.032, 22.77], [5.744, 7.017, 22.667], [-3.549, 5.231, 22.657], [1.633, 3.39, 22.806], [-4.782, 2.545, 23.099], [0.32, 0.461, 23.155], [-0.603, 6.191, 23.124], [4.467, 4.34, 23.307]]}, "structure_relaxed_in_r2scan": {"lattice_angstrom": [[8.341, 7.223, 0.0], [-10.426, 3.612, 0.0], [-3.741, -0.486, 39.688]], "species": ["Ir", "Ir", "Ir", "Ir", "Ir", "Ir", "Ir", "Ir", "Ir", "Ir", "Ir", "Ir", "Zr", "Zr", "Zr", "Zr", "Ir", "Ir", "Ir", "Ir", "Zr", "Zr", "Zr", "Zr", "S", "S", "S", "S", "S", "S", "S", "S", "S", "Cd", "Cd", "Cd", "Cd", "Cd", "Cd", "Cd", "S", "S", "S", "S", "S", "S", "S", "Cd", "Cd", "Cd", "Cd", "Cd", "Cd", "Cd", "S", "S", "S", "S", "S", "S", "S", "Cd", "Cd", "Cd", "Cd", "Cd", "Cd", "Cd", "S", "S", "S", "S", "S", "S", "S", "Cd", "Cd", "Cd", "Cd", "Cd", "Cd", "Cd", "S", "S", "S", "S", "S", "S", "S", "Cd", "Cd", "Cd", "Cd", "Cd", "Cd", "Cd", "S", "S", "S", "S", "S", "S", "S", "Cd", "Cd", "Cd", "Cd", "Cd", "Cd", "Cd", "S", "S", "S", "S", "S", "S", "S", "Cd", "Cd", "Cd", "Cd", "S", "Cd", "S", "Cd", "Cd", "S", "S", "S", "S", "S", "S", "Zr", "Ir", "Zr", "Zr", "Ir", "S", "Zr", "Ir", "Ir", "Zr", "Zr", "Zr", "Zr", "Ir", "Ir", "Ir", "Ir", "Ir", "Ir", "Ir", "Ir", "Ir", "Ir", "Ir", "Ir", "Zr", "Zr", "Zr", "Zr", "Ir", "Ir", "Ir", "Ir", "Zr", "Zr", "Zr", "Zr", "Ir", "Ir", "Ir", "Ir", "Ir", "Ir", "Ir", "Ir", "Ir", "Ir", "Ir", "Ir", "Zr", "Zr", "Zr", "Zr", "Ir", "Ir", "Ir", "Ir", "Zr", "Zr", "Zr", "Zr"], "cartesian_positions_angstrom": [[5.923, 5.822, -15.064], [2.378, 9.104, -15.196], [-1.632, 5.308, -15.13], [-0.512, 0.624, -15.079], [1.975, 2.093, -15.074], [3.787, 4.219, -14.931], [0.127, 7.361, -15.01], [-4.023, 3.912, -14.821], [1.146, 4.778, -14.871], [-0.126, 10.053, -14.872], [-3.285, 1.101, -14.73], [-4.068, 6.729, -14.569], [-1.564, 2.846, -13.505], [2.766, 6.526, -13.419], [-6.134, 5.231, -13.444], [-2.037, 8.326, -13.084], [6.619, 7.087, -12.855], [1.095, 8.585, -12.905], [-2.843, 5.316, -12.729], [2.342, 3.58, -12.778], [-9.311, 4.367, -12.793], [-4.653, 2.204, -12.654], [-0.136, 5.565, -12.598], [5.192, 4.569, -12.475], [4.649, 7.096, -11.568], [-6.82, 3.347, -11.66], [0.265, 2.944, -11.673], [-2.895, 3.439, -11.294], [-3.315, 7.04, -11.232], [2.011, 5.419, -11.218], [-0.248, 7.679, -11.263], [-6.467, 6.4, -11.165], [-2.246, 10.197, -11.199], [4.201, 7.157, -8.977], [-6.35, 3.635, -9.06], [-4.124, 7.15, -8.77], [-2.107, 3.6, -8.839], [2.131, 3.671, -9.05], [0.052, 7.236, -8.745], [8.331, 7.219, -8.719], [2.17, 8.453, -8.105], [-8.356, 4.884, -8.089], [-0.006, 4.788, -8.077], [4.219, 4.8, -8.046], [-2.113, 1.192, -8.042], [-4.258, 4.74, -8.049], [-2.059, 8.405, -7.964], [-8.341, 4.816, -5.5], [4.17, 4.816, -5.5], [-4.17, 4.816, -5.5], [-2.085, 8.427, -5.5], [-2.085, 1.204, -5.5], [0.0, 4.816, -5.5], [2.085, 8.427, -5.5], [-6.256, 3.612, -4.666], [-4.17, 7.223, -4.666], [-2.085, 3.612, -4.666], [0.0, 7.223, -4.666], [0.0, 0.0, -4.666], [2.085, 3.612, -4.666], [4.17, 7.223, -4.666], [-6.256, 3.612, -2.112], [-4.17, 7.223, -2.112], [-2.085, 3.612, -2.112], [0.0, 7.223, -2.112], [0.0, 0.0, -2.112], [2.085, 3.612, -2.112], [4.17, 7.223, -2.112], [-8.341, 4.816, -1.277], [4.17, 4.816, -1.277], [-4.17, 4.816, -1.277], [-2.085, 8.427, -1.277], [-2.085, 1.204, -1.277], [0.0, 4.816, -1.277], [2.085, 8.427, -1.277], [-8.341, 4.816, 1.277], [4.17, 4.816, 1.277], [-4.17, 4.816, 1.277], [-2.085, 8.427, 1.277], [-2.085, 1.204, 1.277], [0.0, 4.816, 1.277], [2.085, 8.427, 1.277], [-6.256, 3.612, 2.112], [-4.17, 7.223, 2.112], [-2.085, 3.612, 2.112], [0.0, 7.223, 2.112], [0.0, 0.0, 2.112], [2.085, 3.612, 2.112], [4.17, 7.223, 2.112], [-6.256, 3.612, 4.666], [-4.17, 7.223, 4.666], [-2.085, 3.612, 4.666], [0.0, 7.223, 4.666], [0.0, 0.0, 4.666], [2.085, 3.612, 4.666], [4.17, 7.223, 4.666], [-8.341, 4.816, 5.5], [4.17, 4.816, 5.5], [-4.17, 4.816, 5.5], [-2.085, 8.427, 5.5], [-2.085, 1.204, 5.5], [0.0, 4.816, 5.5], [2.085, 8.427, 5.5], [-1.99, 8.425, 7.994], [-8.361, 4.78, 8.011], [-4.161, 4.688, 8.049], [2.277, 8.401, 8.061], [-0.255, 4.822, 8.043], [-2.164, 1.198, 8.088], [4.166, 4.824, 8.104], [1.94, 3.66, 8.488], [-4.072, 7.173, 8.645], [-2.13, 10.797, 8.837], [0.114, 7.291, 8.81], [-6.296, 3.598, 8.983], [-2.146, 3.536, 9.131], [4.194, 7.132, 9.23], [1.52, 3.145, 10.938], [0.08, 0.815, 11.218], [-3.774, 6.783, 11.082], [-0.046, 8.014, 11.19], [4.007, 3.417, 11.289], [-6.528, 4.16, 11.467], [-1.517, 6.084, 11.932], [-1.254, 3.494, 11.815], [3.961, 6.335, 11.785], [-1.339, 9.692, 12.857], [1.334, 4.81, 13.046], [-3.96, 4.07, 13.054], [-2.468, 1.003, 13.201], [-4.22, 7.975, 13.32], [1.506, 8.186, 13.266], [3.789, 3.76, 13.86], [-6.052, 4.519, 14.066], [-0.472, 6.412, 14.336], [-0.209, 0.832, 14.396], [2.709, 6.376, 14.243], [-8.219, 5.294, 14.169], [-4.654, 2.006, 14.437], [-1.851, 3.007, 14.481], [-2.425, 8.521, 14.625], [5.412, 6.336, 15.072], [0.193, 9.576, 15.078], [-3.652, 5.807, 14.985], [1.004, 3.732, 15.334], [-1.358, 4.85, 16.403], [3.58, 4.85, 16.342], [-2.414, 10.212, 16.672], [-5.9, 5.932, 16.504], [3.435, 7.646, 16.57], [-8.453, 4.654, 16.493], [-6.006, 3.28, 16.521], [-4.078, 7.998, 16.771], [1.179, 6.075, 16.649], [-1.224, 7.623, 16.768], [-3.229, 2.933, 16.806], [-0.628, 2.157, 16.833], [1.465, 3.737, 18.385], [-3.715, 5.55, 18.155], [5.766, 7.589, 18.11], [0.422, 9.215, 18.234], [-5.011, 2.168, 18.582], [0.738, 0.64, 18.705], [-0.417, 5.865, 18.692], [4.374, 3.956, 18.631], [-1.624, 3.328, 19.211], [-6.858, 4.942, 19.096], [2.599, 6.766, 19.126], [-2.737, 8.649, 19.113], [-4.177, 4.059, 20.389], [0.967, 2.269, 20.689], [0.003, 7.68, 20.625], [5.28, 5.839, 20.418], [-6.434, 2.598, 20.697], [-1.228, 0.81, 20.56], [-2.251, 6.186, 20.582], [2.988, 4.382, 20.774], [-3.914, 1.286, 20.759], [-9.196, 2.994, 20.879], [0.31, 4.913, 20.981], [-4.968, 6.72, 20.882], [-1.517, 3.114, 22.324], [-6.891, 4.965, 22.314], [2.456, 6.815, 22.227], [-2.917, 8.407, 22.191], [0.685, 8.971, 22.761], [5.783, 7.114, 22.621], [-3.5, 5.169, 22.612], [1.75, 3.378, 22.812], [-4.695, 2.506, 23.079], [0.339, 0.412, 23.201], [-0.707, 6.153, 23.183], [4.516, 4.429, 23.321]]}}], "notes_on_the_results": {"notes": ["in cell 1 the two interfaces together are rich in the semiconductor's anions, as the search could choose among a face's endings and add atoms; a real contact with fewer to draw on could have another barrier", "at electron barriers under 0.18 eV the Fermi level is inside r²SCAN's own conduction band, whose electrons may hold the barrier up", "a negative interface energy may mean that the two crystals gain by reacting, or may come from where a free chemical potential was put in its range. The barrier is that of the arrangements found, and another search could give a different one", "the search could add or remove atoms at the chemical potentials given, as if from a reservoir, and the interface energy includes what that gained; had the two crystals been their only source, with pure elements left over, the same cells would give 1.14 J/m², or less if those elements reacted in turn", "the calculated gap is 0.2 to 0.4 eV narrower than the measured one"]}, "run_times": ["structure search with the learned potential PET-MAD, 2 runs (134 to 193 atoms): 805 to 1,232 s each on 16 vCPUs (AMD EPYC).", "r²SCAN relaxation in our DFT code (193 atoms): 1,132 s on 16 vCPUs (Intel Xeon).", "r²SCAN single point in our DFT code (193 atoms): 1,503 s on 60 vCPUs (Intel Xeon)."]}